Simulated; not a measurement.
{"material": "amorphous SiO₂/largely crystalline HfO₂ with an oxide layer of 75% W and 25% Ge", "family": "dipole layers between amorphous silica and largely crystalline hafnia", "design": {"dopant": "W", "codopant": "Ge", "share": 25}, "added_cations_1e14_per_cm2": {"Ge": 1.81, "W": 5.44}, "method": "Learned potentials made this structure. NEP89 quenched the two films, and PET-MAD relaxed them, and then, with every mass set to 25 u, melted the middle of the stack at 5000 K, held it at 3200 K for 4.5 ps, cooled it to 1400 K in 9 ps and then to 100 K, and relaxed it. r²SCAN at 500 eV (PAW, Γ point, dipole correction) then relaxed it for up to 12 steps, towards 0.12 eV/Å. Atoms tagged 0 stayed where the potentials put them, and those tagged 2 moved as one body. The undoped stacks' and crystalline oxides' values were calculated beforehand in the DFT code, with the same PAW files. A threshold shift is the vacuum step of a blank, which is the same stack with a layer of HfO₂, less this stack's.", "check_against_measurements": "This method missed its check: for six elements, differences between mean shifts were 0.32 V off, where 0.25 was allowed and predicting no change gives 0.44. That supports a large change's direction, and not its size. The other quantities are unchecked. No measured shift was compared for Ge. No measured shift was compared for W.", "limits": "There is no silicon channel, gate metal or fixed charge, and the layer was put at the interface by hand. The potentials have no explicit long-range electrostatics. PET-MAD's energies favour large dipoles more than r²SCAN's do, so it probably exaggerates differences between layers. The slab's free faces can set its gap. The melt's height is fixed by an assumed volume for each oxide, which the added thickness mostly repeats.", "note": "This is one small glass. Its step scatters from glass to glass by 0.6 to 1.2 V, depending on the layer, so only the mean of many is a prediction. A state's shares are as the DFT code divides it among the atoms, and another division would give other shares.", "zero_of_the_shifts": "The blank only adds HfO₂ to HfO₂, which should shift nothing, yet its vacuum step lies 0.26 ± 0.05 V from that of the stack with no layer, for an unknown cause. So the zero of these shifts is unsure by about that much, and those from the blank were mostly more negative than the measured ones.", "threshold_shift_of_all_cells_V": {"mean": -0.291, "standard_error": 0.09, "cells": 120, "mean_from_the_stack_with_no_layer": -0.028}, "r2SCAN": {"vacuum_step_hafnia_less_silica_eV": -1.208, "slab_gap_eV": 2.828, "highest_filled_state_shares": {"O": 0.95, "Si": 0.0, "Hf": 0.05, "W": 0.0, "Ge": 0.0}, "lowest_empty_state_shares": {"O": 0.37, "Si": 0.01, "Hf": 0.01, "W": 0.62, "Ge": 0.0}, "threshold_shift_V": -0.253, "largest_force_left_eV_per_angstrom": 0.108, "dopants": {"Ge": {"effective_coordination_number": 3.97, "oxygen_bond_angstrom": 1.749, "share_of_its_oxygens_on_Si": 0.75, "share_of_its_oxygens_on_Hf": 0.12}, "W": {"effective_coordination_number": 4.22, "oxygen_bond_angstrom": 1.813, "share_of_its_oxygens_on_Si": 0.12, "share_of_its_oxygens_on_Hf": 0.6}}, "Si_O_Si_bridges": 43, "oxygens_on_one_Si": 10, "O_O_bonds": 0}, "structure_from_the_learned_potentials": {"cell_angstrom": [10.5, 10.5, 30.0], "elements": "O Si O O O O O O O O O O O Si Si Si O O Si Si O O O O Si Si O Si Si O Si O Si O O O O Si O Si Si O O O Si O O O O O Si O O O O O O O Si O Si O Si O O Si Si Si Si O O O Hf O O Hf Hf O O O O O O O O O O O O Hf O O O Hf O Hf O O O O O O Hf O Hf O O Hf Hf Hf O O Hf O O O Hf Hf O O O O Hf O Hf Hf O Hf O Hf O Hf O O Hf Hf O O O Hf O O O Hf W O O O W O O W O Ge O Ge W O W O O O W O O O O O O O O O O O", "tags": "011001110001000011001101111100011001001110000010100101100001111000110011111211222221112122211112112122211122112122221122112121221122211222111212111111111111111111111111111111", "positions_angstrom": [[9.02, 7.674, 5.924], [8.733, 6.943, 11.837], [3.28, 6.758, 10.562], [6.569, 7.898, 8.534], [5.704, 0.952, 7.575], [3.223, 8.699, 12.13], [7.306, 6.356, 12.3], [2.4, 1.912, 9.402], [7.184, 9.766, 5.986], [5.627, 4.313, 5.358], [6.888, 3.154, 7.242], [1.298, 3.715, 11.309], [9.786, 10.264, 5.883], [10.114, 6.482, 6.262], [3.222, 9.884, 6.204], [6.782, 3.162, 5.614], [9.217, 7.992, 12.95], [1.781, 7.18, 15.79], [4.653, 4.762, 6.623], [9.652, 3.538, 5.898], [5.714, 6.016, 10.228], [0.861, 6.122, 10.226], [3.261, 10.345, 7.756], [5.83, 2.725, 9.613], [5.951, 5.678, 11.785], [2.295, 6.091, 9.512], [2.192, 10.006, 10.156], [9.203, 9.629, 15.971], [9.175, 4.836, 8.52], [6.327, 1.685, 5.124], [5.993, 0.391, 6.051], [7.19, 9.885, 10.252], [2.174, 9.874, 11.773], [0.166, 2.249, 5.757], [3.303, 5.57, 6.199], [9.707, 5.622, 12.0], [5.41, 5.811, 7.589], [2.508, 6.942, 6.616], [3.843, 2.934, 11.278], [5.462, 2.739, 11.19], [7.812, 8.704, 9.295], [2.224, 7.022, 8.208], [3.272, 8.268, 6.123], [9.987, 6.098, 7.854], [8.67, 9.215, 6.414], [1.891, 0.118, 5.582], [8.593, 7.679, 10.356], [4.352, 3.371, 7.46], [6.121, 1.358, 11.771], [10.084, 5.055, 5.451], [0.534, 0.724, 6.286], [9.695, 4.164, 9.877], [1.067, 7.062, 5.904], [0.631, 9.689, 12.125], [8.889, 2.849, 13.767], [8.748, 9.251, 8.036], [8.274, 3.358, 5.042], [9.363, 3.619, 7.481], [5.638, 2.512, 8.048], [2.016, 4.362, 16.364], [7.024, 10.483, 11.775], [4.762, 6.424, 12.609], [0.168, 4.858, 10.947], [4.597, 10.316, 5.484], [0.81, 0.624, 7.915], [6.348, 6.304, 8.789], [2.558, 3.229, 10.318], [3.382, 7.103, 12.116], [2.168, 0.381, 8.805], [7.698, 5.417, 8.784], [8.524, 0.232, 12.374], [2.729, 4.529, 9.323], [7.09, 4.652, 17.611], [9.785, 8.393, 16.847], [7.27, 9.105, 21.305], [1.973, 0.839, 24.525], [1.907, 9.772, 20.77], [5.78, 4.199, 18.962], [3.722, 7.238, 24.957], [3.722, 10.045, 24.898], [7.22, 10.047, 24.905], [7.224, 1.988, 24.956], [3.722, 4.796, 24.903], [3.77, 6.735, 17.872], [8.869, 9.09, 19.311], [0.131, 8.881, 21.293], [8.962, 4.842, 22.949], [3.714, 9.068, 21.333], [8.971, 7.564, 23.141], [8.971, 0.842, 24.528], [5.471, 10.09, 22.944], [6.139, 0.783, 19.544], [3.633, 2.439, 17.415], [5.462, 9.917, 20.773], [8.665, 1.238, 19.531], [1.972, 6.09, 24.53], [2.186, 0.815, 15.884], [6.602, 9.885, 17.427], [8.961, 10.091, 22.943], [5.485, 8.099, 15.466], [7.22, 4.798, 24.911], [5.471, 4.842, 22.948], [5.473, 0.841, 24.529], [8.058, 4.868, 15.695], [5.467, 4.473, 20.834], [3.744, 3.328, 21.291], [3.722, 1.986, 24.955], [0.223, 3.427, 23.429], [0.016, 7.988, 18.672], [8.867, 4.764, 20.758], [1.97, 4.838, 22.947], [5.497, 4.199, 16.337], [3.724, 8.676, 23.426], [1.973, 2.311, 23.138], [5.472, 7.563, 23.144], [1.97, 10.087, 22.942], [0.515, 4.09, 17.988], [2.458, 0.668, 17.951], [0.22, 10.046, 24.895], [0.223, 7.238, 24.955], [1.898, 7.674, 19.908], [0.123, 3.677, 21.184], [0.223, 8.675, 23.425], [0.564, 0.926, 21.041], [7.222, 3.432, 23.432], [9.308, 10.378, 20.886], [7.224, 7.24, 24.958], [3.723, 3.427, 23.429], [3.713, 5.292, 14.925], [5.186, 8.378, 17.438], [0.224, 1.987, 24.954], [8.971, 6.092, 24.532], [5.474, 2.314, 23.143], [7.282, 3.527, 21.307], [7.491, 7.547, 19.73], [5.473, 6.091, 24.533], [8.972, 2.315, 23.141], [0.221, 4.796, 24.9], [3.804, 9.751, 17.653], [1.863, 2.632, 20.601], [2.978, 0.885, 19.994], [1.972, 7.561, 23.14], [2.166, 4.432, 19.371], [7.222, 8.68, 23.429], [1.999, 5.823, 14.817], [10.242, 10.015, 14.736], [1.146, 9.777, 18.757], [3.048, 9.164, 14.631], [7.497, 0.854, 18.165], [6.288, 9.382, 12.752], [6.047, 4.058, 11.946], [2.749, 6.229, 19.241], [7.878, 9.406, 15.024], [6.214, 9.337, 14.522], [0.895, 6.141, 18.159], [9.701, 9.658, 13.114], [3.3, 0.332, 14.539], [2.735, 0.602, 12.762], [9.402, 3.956, 14.96], [9.015, 4.298, 18.671], [7.044, 5.968, 20.833], [0.305, 5.03, 14.419], [3.847, 3.593, 16.064], [8.935, 0.388, 16.968], [10.138, 3.117, 16.351], [3.824, 2.521, 14.676], [4.005, 5.994, 20.482], [2.194, 6.48, 13.07], [9.377, 6.634, 19.929], [5.609, 8.414, 19.478], [6.928, 6.667, 17.961], [1.167, 2.308, 18.66], [5.147, 0.286, 14.786], [7.148, 2.398, 17.421]]}, "structure_after_r2SCAN": {"cell_angstrom": [10.5, 10.5, 30.0], "elements": "O Si O O O O O O O O O O O Si Si Si O O Si Si O O O O Si Si O Si Si O Si O Si O O O O Si O Si Si O O O Si O O O O O Si O O O O O O O Si O Si O Si O O Si Si Si Si O O O Hf O O Hf Hf O O O O O O O O O O O O Hf O O O Hf O Hf O O O O O O Hf O Hf O O Hf Hf Hf O O Hf O O O Hf Hf O O O O Hf O Hf Hf O Hf O Hf O Hf O O Hf Hf O O O Hf O O O Hf W O O O W O O W O Ge O Ge W O W O O O W O O O O O O O O O O O", "tags": "011001110001000011001101111100011001001110000010100101100001111000110011111211222221112122211112112122211122112122221122112121221122211222111212111111111111111111111111111111", "positions_angstrom": [[9.02, 7.674, 5.924], [8.71, 6.975, 11.829], [3.269, 6.852, 10.541], [6.569, 7.898, 8.534], [5.704, 0.952, 7.575], [3.248, 8.769, 12.154], [7.282, 6.396, 12.294], [2.407, 1.918, 9.403], [7.184, 9.766, 5.986], [5.627, 4.313, 5.358], [6.888, 3.154, 7.242], [1.294, 3.725, 11.308], [9.786, 10.264, 5.883], [10.114, 6.482, 6.262], [3.222, 9.884, 6.204], [6.782, 3.162, 5.614], [9.2, 8.01, 12.953], [1.618, 7.414, 15.683], [4.653, 4.762, 6.623], [9.652, 3.538, 5.898], [5.694, 6.022, 10.218], [0.864, 6.127, 10.228], [3.261, 10.345, 7.756], [5.83, 2.757, 9.605], [5.931, 5.709, 11.78], [2.303, 6.112, 9.523], [2.188, 10.003, 10.145], [9.114, 9.77, 15.9], [9.175, 4.836, 8.52], [6.327, 1.685, 5.124], [5.993, 0.391, 6.051], [7.165, 9.92, 10.204], [2.161, 9.9, 11.762], [0.166, 2.249, 5.757], [3.303, 5.57, 6.199], [9.672, 5.645, 11.964], [5.41, 5.811, 7.589], [2.508, 6.942, 6.616], [3.846, 2.948, 11.275], [5.466, 2.777, 11.183], [7.799, 8.722, 9.286], [2.224, 7.022, 8.208], [3.272, 8.268, 6.123], [9.987, 6.098, 7.854], [8.67, 9.215, 6.414], [1.891, 0.118, 5.582], [8.58, 7.714, 10.354], [4.352, 3.371, 7.46], [6.134, 1.404, 11.747], [10.084, 5.055, 5.451], [0.534, 0.724, 6.286], [9.701, 4.164, 9.871], [1.067, 7.062, 5.904], [0.627, 9.658, 12.108], [8.791, 2.996, 13.696], [8.748, 9.251, 8.036], [8.274, 3.358, 5.042], [9.363, 3.619, 7.481], [5.638, 2.512, 8.048], [1.888, 4.569, 16.283], [7.02, 10.524, 11.723], [4.732, 6.449, 12.592], [0.162, 4.868, 10.944], [4.597, 10.316, 5.484], [0.81, 0.624, 7.915], [6.348, 6.304, 8.789], [2.558, 3.239, 10.324], [3.374, 7.168, 12.1], [2.168, 0.381, 8.805], [7.698, 5.417, 8.784], [8.53, 0.253, 12.3], [2.753, 4.553, 9.351], [6.995, 4.889, 17.51], [9.662, 8.543, 16.802], [7.154, 9.361, 21.191], [1.859, 1.108, 24.41], [1.802, 10.03, 20.661], [5.669, 4.444, 18.846], [3.608, 7.506, 24.842], [3.608, 10.313, 24.782], [7.106, 10.315, 24.79], [7.11, 2.257, 24.841], [3.608, 5.064, 24.788], [3.663, 6.921, 17.755], [8.738, 9.331, 19.2], [0.014, 9.125, 21.153], [8.848, 5.11, 22.834], [3.604, 9.323, 21.224], [8.857, 7.832, 23.026], [8.857, 1.11, 24.412], [5.357, 10.358, 22.829], [6.038, 1.003, 19.409], [3.515, 2.679, 17.335], [5.343, 10.167, 20.657], [8.562, 1.471, 19.4], [1.858, 6.358, 24.415], [2.085, 1.05, 15.774], [6.465, 10.11, 17.293], [8.847, 10.359, 22.828], [5.375, 8.266, 15.386], [7.106, 5.066, 24.796], [5.357, 5.11, 22.833], [5.359, 1.109, 24.414], [7.93, 5.055, 15.58], [5.357, 4.703, 20.719], [3.635, 3.571, 21.18], [3.608, 2.254, 24.84], [0.109, 3.695, 23.314], [-0.094, 8.217, 18.63], [8.752, 5.01, 20.656], [1.856, 5.106, 22.832], [5.413, 4.379, 16.235], [3.61, 8.944, 23.311], [1.859, 2.58, 23.023], [5.358, 7.831, 23.029], [1.856, 10.355, 22.827], [0.401, 4.31, 17.892], [2.325, 0.905, 17.837], [0.106, 10.314, 24.78], [0.109, 7.506, 24.84], [1.824, 7.934, 19.775], [0.012, 3.939, 21.063], [0.109, 8.943, 23.31], [0.449, 1.175, 20.94], [7.108, 3.7, 23.317], [9.187, 10.625, 20.77], [7.11, 7.508, 24.843], [3.609, 3.695, 23.314], [3.602, 5.531, 14.928], [5.05, 8.606, 17.346], [0.11, 2.255, 24.839], [8.857, 6.36, 24.418], [5.36, 2.582, 23.028], [7.168, 3.769, 21.196], [7.363, 7.785, 19.628], [5.359, 6.359, 24.418], [8.858, 2.583, 23.026], [0.107, 5.064, 24.785], [3.662, 9.971, 17.544], [1.754, 2.869, 20.499], [2.872, 1.128, 19.88], [1.858, 7.829, 23.025], [2.072, 4.65, 19.258], [7.108, 8.949, 23.314], [1.867, 6.016, 14.778], [10.188, 10.104, 14.685], [1.016, 10.035, 18.656], [2.972, 9.356, 14.621], [7.404, 1.059, 18.031], [6.258, 9.446, 12.697], [6.034, 4.093, 11.95], [2.637, 6.452, 19.133], [7.805, 9.525, 14.947], [6.14, 9.488, 14.46], [0.778, 6.361, 18.098], [9.682, 9.682, 13.073], [3.232, 0.516, 14.471], [2.667, 0.697, 12.682], [9.279, 4.135, 14.871], [8.89, 4.551, 18.566], [6.924, 6.209, 20.73], [0.175, 5.242, 14.367], [3.758, 3.805, 15.968], [8.839, 0.565, 16.848], [10.012, 3.314, 16.27], [3.743, 2.72, 14.587], [3.889, 6.229, 20.376], [2.139, 6.57, 13.001], [9.256, 6.879, 19.852], [5.488, 8.658, 19.37], [6.825, 6.898, 17.864], [1.043, 2.539, 18.562], [5.088, 0.454, 14.676], [7.078, 2.62, 17.309]]}, "run_times": ["melt and quench of 2 cells with the learned potential PET-MAD, 64 runs (174 atoms): 2,269 to 6,109 s each on 4 vCPUs (AMD EPYC, Intel Xeon).", "r²SCAN relaxation, 127 runs (174 atoms): 127 to 1,361 s each on 16 vCPUs (AMD EPYC, Intel Xeon).", "HSE06 single point, 4 runs (174 atoms): 421 to 807 s each on 16 vCPUs (AMD EPYC, Intel Xeon)."]}